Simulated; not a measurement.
{"formula": "Ba3Fe(BO3)3", "space_group": "R-3", "property": "electric field gradients and quadrupole couplings", "method": {"name": "r²SCAN+U (U = 2.5 eV on Fe)", "program": "dft", "known_error": "In our tests on 74 crystals, none a known magnet or with a U, 83 quadrupole couplings lay typically 10% from the measured ones, but small ones can be far off, and in four salts with nearly degenerate d orbitals Fe's Mössbauer splittings were mostly 1.6 to 3 times too large."}, "notes": ["The gradients are for atoms at rest. Vzz is the tensor's principal value of largest size. A coupling is the size of eQVzz/h, for the isotope's tabulated quadrupole moment Q (Stone, IAEA, INDC(NDS)-0833, 2021). A site's number counts its element's sites in the structure's order.", "The gradients are those of the magnetic state, whose order, uneven filling of the orbitals or slight distortion can give a site a gradient or an asymmetry that the structure's symmetry forbids. Where it makes a site's atoms differ, the largest is given. An NQR line leaves out the hyperfine field of that order, which would split it.", "The remaining notes are on the crystal's structure and ground state.", "In our tests on oxides, the gap in r²SCAN with a U missed measured ones by 0.5 eV on average, and was about as often too wide as too narrow.", "r²SCAN+U can choose the wrong magnetic order, or give one to a crystal that really has none."], "caution": "Some of these results are doubtful; see the notes after them.", "structure": {"cell": {"a": 12.65, "c": 9.223}, "sites": [["Ba", "18f", 0.0389, 0.4717, 0.3036], ["Fe", "3a", 0, 0, 0], ["Fe", "3b", 0, 0, 0.5], ["B", "18f", 0.0535, 0.1794, 0.2331], ["O", "18f", 0.0134, 0.2572, 0.1898], ["O", "18f", 0.0288, 0.8869, 0.1372], ["O", "18f", 0.0477, 0.1515, 0.3797]], "relaxed_in": "r²SCAN+U (U = 2.5 eV on Fe)", "starting_structure": "a guess, made by putting other elements into another crystal's structure, and relaxing or resizing it with learned potentials"}, "values": {"sites": {"Ba": {"Vzz_1e21_V_per_m2": -10.8, "asymmetry": 0.38, "isotope": "137Ba", "quadrupole_coupling_size_MHz": 61.4, "highest_NQR_line_MHz": 31.4}, "Fe1": {"Vzz_1e21_V_per_m2": -2.03, "asymmetry": 0.0}, "Fe2": {"Vzz_1e21_V_per_m2": -0.63, "asymmetry": 0.0}, "B": {"Vzz_1e21_V_per_m2": 2.69, "asymmetry": 0.14, "Vzz_axis": "at 89° to its shortest bond (to O)", "isotope": "11B", "quadrupole_coupling_size_MHz": 2.64, "highest_NQR_line_MHz": 1.32}, "O1": {"Vzz_1e21_V_per_m2": -6.31, "asymmetry": 0.5, "isotope": "17O", "quadrupole_coupling_size_MHz": 3.91, "highest_NQR_line_MHz": 1.12}, "O2": {"Vzz_1e21_V_per_m2": -7.4, "asymmetry": 0.63, "isotope": "17O", "quadrupole_coupling_size_MHz": 4.58, "highest_NQR_line_MHz": 1.29}, "O3": {"Vzz_1e21_V_per_m2": -5.95, "asymmetry": 0.98, "isotope": "17O", "quadrupole_coupling_size_MHz": 3.68, "highest_NQR_line_MHz": 0.978}}}, "ground_state": {"method": "r²SCAN+U", "program": "dft", "energy_above_hull_meV_per_atom": 0, "magnetic_order": "ferrimagnetic"}, "notes_on_the_results": {"notes": ["Among the atoms of B, Vzz lies along 3 different directions.", "By Löwdin's projections, B's p orbital along the axis of Vzz holds 0.55 electrons, and the two across it 0.65 each on average. These counts move charge from anions to cations, so they compare only between sites with like neighbours, and to about 0.03 electron. In our tests an imbalance of under 0.2 electron followed the gradient poorly.", "Where the asymmetry is near 1, Vzz's sign and axis say little.", "The remaining notes are on the crystal's structure and ground state.", "Its opposed Fe moments are equal, as in an antiferromagnet, and it counts as ferrimagnetic only because no symmetry relates their sites."]}, "run_times": {"this_property": ["r²SCAN+U single point with electric field gradients (32 atoms, 128 k-points, spin-polarised): 32 s on 16 vCPUs (AMD EPYC).", "r²SCAN+U single point (32 atoms, 128 k-points, spin-polarised): 44 s on 16 vCPUs (AMD EPYC).", "Together these used 20 vCPU-minutes."]}}